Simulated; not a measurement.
{"formula": "Ti2IrCu", "space_group": "Cmcm", "property": "plasma frequency and Fermi velocity", "method": {"name": "r²SCAN", "program": "The DFT code and BoltzTraP2 26.3.1", "known_error": "In our tests on 28 metals, its plasma frequencies missed the measured ones by 13% in the median and were mostly too high, most of all in the magnets Fe and FeSn, at 1.7 and 2.6 times the measured."}, "notes": ["BoltzTraP2 interpolated the bands from 1936 irreducible k-points. The sums over the Fermi surface are at 300 K, without spin–orbit coupling. The plasma frequency is Drude's, unscreened. All electrons are taken to have one mean free path λ, which isn't calculated. Correlations that make electrons heavier are left out."], "values": {"plasma_frequency_eV": 3.23, "rms_fermi_velocity_1e5_m_per_s": 3.21, "resistivity_times_mean_free_path_1e-16_ohm_m2": 16.1, "lowest_plasma_frequency_eV": 2.8, "highest_plasma_frequency_eV": 3.51, "resistivity_times_mean_free_path_along_best_axis_1e-16_ohm_m2": 14.3, "resistivity_times_mean_free_path_along_worst_axis_1e-16_ohm_m2": 19.8}, "structure": {"cell": {"a": 6.309, "b": 8.628, "c": 4.285}, "sites": [["Ti", "8g", 0.2481, 0.1269, 0.25], ["Ir", "4c", 0, 0.3707, 0.25], ["Cu", "4c", 0, 0.8847, 0.25]], "relaxed_in": "r²SCAN", "starting_structure": "a calculated one from the Alexandria database"}, "ground_state": {"method": "r²SCAN", "program": "dft", "energy_above_hull_meV_per_atom": 10, "magnetic_order": "none"}, "notes_on_the_results": {"notes": ["The plasma frequency is 3.51 eV along c, 3.34 along b and 2.80 along a, with a root mean square of 3.23. On their own k-mesh, these sums have 0.56 states per eV and atom at the Fermi level.", "The resistivity times λ is 14.3 × 10⁻¹⁶ Ω m² along c, 15.2 along b and 19.8 along a, with a harmonic mean of 16.1."]}, "run_times": {"this_property": ["r²SCAN single point with band energies (8 atoms, 420 k-points, bands at 115 k-points): 17 s on 4 vCPUs (AMD EPYC).", "r²SCAN single point with band energies, 7 runs (8 atoms, 420 k-points): from 12 s (bands at 301 k-points) to 18 s (bands at 968 k-points) on 16 vCPUs (AMD EPYC), summing to 1.7 min.", "BoltzTraP2, band interpolation and Boltzmann transport, 4 runs (8 atoms, 8 bands): from 4 s (115 irreducible k-points) to 24 s (1,936 irreducible k-points) on 4 vCPUs (AMD EPYC), summing to 41 s.", "Together these used 31 vCPU-minutes."]}}